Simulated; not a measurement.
{"formula": "K2AuAsS4", "space_group": "P2_1/m", "property": "relaxed structure and formation energy", "method": {"name": "r²SCAN+rVV10", "program": "dft", "known_error": "On compounds with a large volume per atom in our tests, it missed measured formation enthalpies by 0.06 eV per atom and volumes by 1.7% on average. Its competing phases and elements may have used one too. Put on one zero, their energies agreed within 0.13 meV per atom in nine of ten, but about one magnetic run in fifty ended in another state."}, "notes": ["A learned potential took the relaxation's first steps, and DFT finished it. No distortion of lower symmetry was looked for, except any that an order of spins or orbitals brings, so the crystal may be unstable against one.", "The values with spin–orbit coupling rest on a further run, with no atom moved. All the others leave it out.", "The hull is built from a list of measured and predicted phases of these elements, in the same method. Most of those were relaxed by a learned potential and then loosely by DFT, which in a few left the potential's cell as it was.", "In our tests the cohesive energies of 22 transition metals missed by 0.4 eV per atom on average, and a compound carries its elements' errors in proportion.", "A label such as K1 counts that element's sites, in the structure's order.", "The formation energy is relative to bcc K, fcc Au, grey As and orthorhombic S₈.", "Our list of phases has no other structure of this formula, so none was compared."], "caution": "Some of these results are doubtful; see the notes after them.", "structure": {"cell": {"a": 6.48, "b": 6.84, "c": 9.457, "beta": 91.64}, "sites": [["K", "2e", 0.1971, 0.25, 0.5352], ["K", "2e", 0.5486, 0.25, 0.1622], ["Au", "2a", 0, 0, 0], ["As", "2e", 0.7183, 0.25, 0.7195], ["S", "2e", 0.4368, 0.25, 0.8319], ["S", "2e", 0.6894, 0.25, 0.4935], ["S", "4f", 0.0985, 0.0159, 0.2349]], "relaxed_in": "r²SCAN+rVV10", "before_relaxation": {"source": "a calculated one from the Materials Project", "space_group": "P2_1/m", "cell": {"a": 6.618, "b": 6.933, "c": 9.588, "beta": 92.95}, "sites": [["K", "2e", 0.2004, 0.25, 0.5348], ["K", "2e", 0.529, 0.25, 0.1612], ["Au", "2a", 0, 0, 0], ["As", "2e", 0.7263, 0.25, 0.7191], ["S", "2e", 0.4519, 0.25, 0.8272], ["S", "2e", 0.6939, 0.25, 0.496], ["S", "4f", 0.0927, 0.0121, 0.2339]]}}, "values": {"formation_energy_eV_per_atom": -0.754, "energy_above_hull_meV_per_atom": 0, "cohesive_energy_eV_per_atom": 3.38, "band_gap_eV": 1.05, "gap_is_direct": true, "least_direct_gap_eV": 1.05, "density_g_per_cm3": 3.79, "volume_Å3_per_atom": 26.19, "magnetic_order": "none", "formation_energy_with_spin_orbit_eV_per_atom": -0.749, "band_gap_with_spin_orbit_eV": 1.0, "least_direct_gap_with_spin_orbit_eV": 1.0, "dimensions_of_bonding": 3, "is_polar": false, "nearest_neighbours_Å": {"As–S": 2.14, "Au–S": 2.3, "K–S": 3.17}, "neighbours": {"K1": "9 S at 3.17 to 3.51 Å", "K2": "6 S at 3.19 to 3.42 Å [2 more S at 3.95 Å]", "Au": "2 S at 2.30 Å (180° apart)", "As": "4 S (2 at 2.14 and 2 at 2.21 Å) [AsS₄ tetrahedron, angles 103 to 116°]", "S1": "1 As at 2.14 Å and 4 K (1 at 3.17, 1 at 3.19 and 2 at 3.42 Å)", "S2": "1 As at 2.14 Å and 5 K at 3.23 to 3.51 Å", "S3": "1 As at 2.21 Å, 1 Au at 2.30 Å (As–S–Au 106°) and 3 K (1 at 3.31, 1 at 3.41 and 1 at 3.46 Å)"}, "shortest_distances_of_other_pairs_Å": {"Au–Au": 3.42, "K–As": 3.6, "K–Au": 3.75}, "lowest_mixture_of_other_formulas": [{"formula": "K3AsS4", "space_group": "Pnma", "share_of_atoms": 0.5, "formation_energy_eV_per_atom": -1.056, "structure_is_from": "the Materials Project"}, {"formula": "AuS", "space_group": "C2/m", "share_of_atoms": 0.25, "formation_energy_eV_per_atom": -0.089, "structure_is_from": "our own calculations"}, {"formula": "KAsS2", "space_group": "Cc", "share_of_atoms": 0.25, "formation_energy_eV_per_atom": -0.784, "structure_is_by_analogy": true}], "energy_above_that_mixture_meV_per_atom": -7}, "notes_on_the_results": {"notes": ["No moments survive from a start with parallel spins.", "The band gap is direct, at the zone-boundary point k = (0.5, 0, −0.5). Here k is in the reciprocal axes of the conventional cell.", "At its size, the gap in r²SCAN+rVV10 is typically 20 to 40% too narrow, by our tests, and can be under half the real one."]}, "run_times": {"relaxation_and_ground_state": ["r²SCAN+rVV10 single point, 2 runs (16 atoms): 8 s (24 k-points, spin-polarised) and 11 s (96 k-points) on 16 vCPUs (AMD EPYC).", "r²SCAN+rVV10 single point (16 atoms, 18 k-points): 12 s on 4 vCPUs (AMD EPYC).", "r²SCAN+rVV10 relaxation (16 atoms, 24 k-points, 7 steps): 13 s on 16 vCPUs (AMD EPYC).", "r²SCAN+rVV10 single point with band energies, 2 runs (16 atoms, 24 k-points): 8 s (bands at 18 k-points) and 10 s (bands at 81 k-points) on 16 vCPUs (AMD EPYC).", "r²SCAN+rVV10+SOC single point with band energies (16 atoms, 18 k-points, bands at 11 k-points): 14 s on 16 vCPUs (AMD EPYC).", "Together these used 18 vCPU-minutes."]}}